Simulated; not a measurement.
{"formula": "AgSnSbS4", "space_group": "Imma", "property": "refractive index and optical absorption", "method": {"name": "r²SCAN by independent particles, moved to HSE06's gap, without excitons, local fields, phonons or spin–orbit coupling", "program": "dft", "known_error": "In our tests on 54 crystals with direct gaps over 1.2 eV, it missed the refractive index measured below the gap by 3% on average, while Abbe numbers were about a quarter too high, and absorption near the edge was often only half the measured."}, "notes": ["If p, d or f levels of Sb form a band edge, spin–orbit coupling mixes them, which can brighten a weak or forbidden transition, though not one that parity forbids.", "The onsets share the error of HSE06's gap. In our tests on 80 compounds of Cu or Ag, HSE06 missed the measured gap by 0.35 eV on average, and was usually too narrow.", "The remaining notes are on the crystal's structure and ground state.", "r²SCAN puts Cu's and Ag's filled d levels too high, so such a compound's gap is typically 0.6 to 1.1 eV too narrow, and can close."], "caution": "Some of these results are doubtful; see the notes after them.", "values": {"refractive_index_at_long_wavelengths": 3.03, "electronic_permittivity": 9.2, "refractive_index_at_589_nm": 3.15, "refractive_index_at_589_nm_by_polarisation": {"along a": 3.06, "along b": 3.33, "along c": 3.05}, "birefringence_at_long_wavelengths": 0.092, "birefringence_at_589_nm": 0.278, "abbe_number": null, "onset_of_direct_absorption_at_1_per_μm_eV": 1.55, "onset_above_band_gap_eV": 1.12, "onset_of_direct_absorption_at_10_per_μm_eV": 1.73, "direct_absorption_at_589_nm_per_μm": 7.4, "efficiency_of_an_ideal_solar_cell_0.5_μm_thick_by_direct_absorption_percent": 4.1}, "structure": {"cell": {"a": 7.741, "b": 7.839, "c": 11.047}, "sites": [["Ag", "4e", 0, 0.25, 0.6237], ["Sn", "4c", 0.25, 0.25, 0.25], ["Sb", "4a", 0, 0, 0], ["S", "8h", 0, 0.0237, 0.2504], ["S", "8i", 0.2458, 0.25, 0.0198]], "relaxed_in": "r²SCAN", "starting_structure": "a calculated one from the Alexandria database"}, "ground_state": {"method": "r²SCAN", "program": "dft", "energy_above_hull_meV_per_atom": 45, "magnetic_order": "none"}, "notes_on_the_results": {"notes": ["Every transition is moved up by 0.50 eV, which makes the least direct gap 1.24 eV, as in HSE06. The band gap in HSE06 is 0.43 eV, and without phonons nothing is absorbed between the two.", "The transition across r²SCAN's least direct gap, at Γ, is forbidden or nearly so: its Kane energy 2|p|²/m is under 0.01 eV. The first transition at that point whose mean Kane energy is 1 eV or more lies 0.58 eV higher.", "Direct absorption that is under 1 per μm, but can still matter in a thick piece, begins at the least direct gap of 1.24 eV.", "The polarisations' onsets lie close together: their spread, from where one reaches 1 per μm to where all do, is 0.07 eV.", "Up to 8 eV, the mean ε₂, smoothed, has peaks of 3.0 at 1.8 eV and 16 at 4.6 eV.", "Light of 589 nm lies above the direct gap, so the index there is the real part of a complex one, which we haven't tested and which can change fast with the wavelength. The mean index rises by 0.2188 from 656 to 486 nm, for an Abbe number of 9.8, which doesn't count, since the crystal absorbs at or near those wavelengths.", "Sunlight (AM1.5G) offers 66.8 mA/cm² above the band gap of 0.43 eV, of which a film 500 nm thick on a mirror, with no reflection at its front, absorbs 27.6 by direct transitions. With only the radiative loss of a perfect absorber with that gap, a film's efficiency would be 4.1%. With so indirect a gap a real film also absorbs with a phonon's help, as silicon does, and could be far more efficient."]}, "run_times": {"this_property": ["HSE06 single point with band energies (14 atoms, 48 k-points, bands at 3 k-points): 28 s on 16 vCPUs (AMD EPYC).", "HSE06 single point (14 atoms, 48 k-points): 53 s on 16 vCPUs (AMD EPYC).", "r²SCAN single point with independent-particle optics, 2 runs (14 atoms, 192 k-points): 35 s (1 k-point for the optics, 21 empty bands) and 11 min (62 empty bands) on 4 vCPUs (AMD EPYC).", "Together these used 67 vCPU-minutes."]}}